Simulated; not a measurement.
{"material": "A free film of antipolar orthorhombic (Pbca) Hf0.5Zr0.5O2 with (001) faces, 6 layers of cations thick, at its crystal's own lattice, bare, doped with 1 × (1 Ge for Hf) in the cell", "series": ["A free film of Hf0.5Zr0.5O2, 6 layers of cations thick, with 4 in each, at its crystal's own lattice, doped with 1 × (1 Ge for Hf) in the cell. What changes is the phase and its face.", "A free film of a compound in the phase antipolar orthorhombic (Pbca) with (001) faces, 6 layers of cations thick, at its crystal's own lattice, bare, doped with 1 × (1 Ge for the host's cation) in the cell. What changes is the compound.", "A free film of antipolar orthorhombic (Pbca) Hf0.5Zr0.5O2 with (001) faces, 6 layers of cations thick, at its crystal's own lattice, bare, doped with 1 × (a dopant's neutral group) in the cell. What changes is the dopant."], "method": "Plane-wave PAW DFT in VASP 6.6.1, with static nuclei and a 600 eV cutoff, on a neutral periodic film of Zr12Hf11GeO48 with 14 Å of vacuum and a dipole correction. It was cut from the crystal's r²SCAN+rVV10 structure (indexed on a cell of 10.024, 5.238 and 5.063 Å at 90.0°, 90.0° and 90.0°), with a face of 5.238 × 10.024 Å at 90.0°. Hf and Zr fill alternate planes, which cross the film. Energies are on a 2×1 k-mesh that is shifted off Γ. Levels are on a 2×2 one with Γ, which can miss a band's edge, and so are HSE06's energies, as differences from r²SCAN+rVV10's. One-shot HSE06 is HSE06's energy and levels on r²SCAN+rVV10's orbitals, without self-consistency. There is no vibrational energy, substrate or electrode. The cell has 24 cation sites, 4 in each layer, so the dopants aren't dilute. At each depth the learned potential PET-MAD, with an electrostatic term of ours, searched their sites and surroundings, from the undoped film's r²SCAN+rVV10 structure. Both faces are grooved, as each outer plane has only half of its cations, in ridges. The layers here are equal groups of cations in order of height, so the top one is the ridge and half of the plane under it, and the second has the rest of that plane and half of the next. The middle has that one's other half, so a dopant there can lie as near a face as one in the second layer. Depths count from halfway up the ridge. The dopants stay in the named layers of cations, or for an anion beside them, and anything that only balances their charge may lie about a layer further. The middle is only 2 layers under a face's, so it isn't the bulk. It is both central layers, which dopants may share, so the sign of the vacuum's step there can depend on which the search took. A dopant may also take a Zr's place, and that Zr then takes a nearby Hf's in its layer. r²SCAN+rVV10 relaxed the lowest few, with every atom free and steps from PET-MAD, and the other functionals' values are single points on the lowest that keeps the phase, or failing that the lowest. For the solution energy the undoped film takes up 1 cation of rutile GeO2 and gives off 1 cation of monoclinic HfO2. By our own mark, a doped film keeps its phase if the bonds of the half of its cations that lie furthest from the dopants are, as vectors, within 0.16 Å of the undoped film's on average.", "known_errors": ["r²SCAN+rVV10's segregation energies, against 4 estimated from annealed surfaces (Y in ZrO2 and Al2O3, Ca in MgO and Mg in Al2O3): 143% off on average (our mark is 50%), and 3 are too large in size; 4 of 4 have the right sign. This missed our marks. Their trends across dopants, and the solution energies, are unchecked.", "The crystals' ionisation energies in HSE06, one-shot or self-consistent, against 9 from photoemission on oxides and GaN: 7% off on average (our mark is 10%), and 3 are too large in size; the changes between them are 71% off (mark 50%), and 24 of 27 go the right way. This missed our marks.", "A search with twice the effort, from another seed, found a lower form, by over 0.05 eV a cell, in 3 of 35 of the dopants' depths that keep their phase. The largest gain was 1.05 eV a cell, or 70% of their mean solution energy.", "In PBEsol, Quantum ESPRESSO's energies for each area differ from VASP's by 1.1% on average, in 82 of our bare films.", "On average over the 306 of our bare Hf0.5Zr0.5O2 films that had both, one-shot HSE06 differs from self-consistent HSE06 by 0.2% in the energy for each area, +0.05 eV (+0.6%) in the ionisation energy and +0.13 eV (+2.4%) in the gap.", "A dopant's own empty level may be further off. One-shot gaps are wider than self-consistent ones by 10% in TiO2, 32% in CeO2, and within 5% of them in our other compounds that had both.", "A doped film often has several nearly tied forms, and which is lowest can change the vacuum's step by 1 eV, or as much as its whole size."], "doubts": ["Some of these results are doubtful; see the notes after them."], "thickness_at_the_crystal's_density_nm": 1.52, "segregation_energy_eV_per_Ge": {"about": "The film's energy with the dopants there, over that with them in its middle.", "in the top layer": {"r²SCAN+rVV10": -2.069, "r²SCAN": -1.966, "PBEsol": -1.777, "LDA": -1.95, "one-shot HSE06": -1.943, "methods_agree_on_the_sign": "yes"}, "in the second layer": {"r²SCAN+rVV10": -1.124, "r²SCAN": -1.017, "PBEsol": -0.97, "LDA": -1.166, "one-shot HSE06": -1.059, "methods_agree_on_the_sign": "yes"}}, "about_the_edges": "Against the vacuum beside each face. The film's own edges are its last filled and first empty levels, wherever in the film they lie.", "the_undoped_film's_own_edges_eV": {"r²SCAN+rVV10": {"top": {"ionisation_energy": 7.1, "electron_affinity": 3.23}, "bottom": {"ionisation_energy": 7.1, "electron_affinity": 3.23}, "gap": 3.87}, "one-shot HSE06": {"top": {"ionisation_energy": 7.85, "electron_affinity": 2.8}, "bottom": {"ionisation_energy": 7.85, "electron_affinity": 2.8}, "gap": 5.05}}, "about_the_sites": "Coordinations are Hoppe's effective ones, with their weighted bond lengths, and charges are Bader's.", "with_the_dopants": {"in the top layer": {"search": "PET-MAD relaxed 176 starts, of which 0 left the phase, and r²SCAN+rVV10 relaxed 2. Of PET-MAD's starts, 2 came from the forms that like dopants or hosts take. The others ended +0.04 eV from this one.", "r²SCAN+rVV10_change_in_the_bonds_far_from_them_A": 0.01, "that_change_in_each_layer_from_the_top_A": [0.35, 0.18, 0.04, 0.02, 0.01, 0.0], "solution_energy_eV_per_Ge": {"r²SCAN+rVV10": -0.639, "r²SCAN": -0.579, "PBEsol": -0.535, "LDA": -0.571, "one-shot HSE06": -0.51, "methods_agree_on_the_sign": "yes"}, "change_from_the_undoped_film_in_the_top's_vacuum_over_the_bottom's_eV": {"r²SCAN+rVV10": -1.22, "r²SCAN": -1.23, "PBEsol": -1.13, "LDA": -1.13}, "the_film's_own_edges_eV": {"r²SCAN+rVV10": {"top": {"ionisation_energy": 5.87, "electron_affinity": 2.01}, "bottom": {"ionisation_energy": 7.1, "electron_affinity": 3.24}, "gap": 3.87}, "one-shot HSE06": {"top": {"ionisation_energy": 6.63, "electron_affinity": 1.56}, "bottom": {"ionisation_energy": 7.85, "electron_affinity": 2.79}, "gap": 5.06}}, "r²SCAN+rVV10_sites": [{"what": "Ge", "depth_under_the_top_layer_A": -0.85, "coordination": 4.9, "bond_A": 1.842, "bader_charge_e": 2.45}]}, "in the second layer": {"search": "PET-MAD relaxed 247 starts, of which 0 left the phase, and r²SCAN+rVV10 relaxed 3. Of PET-MAD's starts, 1 came from the forms that like dopants or hosts take. The others ended +0.08 and +0.08 eV from this one.", "r²SCAN+rVV10_change_in_the_bonds_far_from_them_A": 0.03, "that_change_in_each_layer_from_the_top_A": [0.67, 0.41, 0.12, 0.05, 0.02, 0.01], "solution_energy_eV_per_Ge": {"r²SCAN+rVV10": 0.306, "r²SCAN": 0.37, "PBEsol": 0.272, "LDA": 0.213, "one-shot HSE06": 0.374, "methods_agree_on_the_sign": "yes"}, "change_from_the_undoped_film_in_the_top's_vacuum_over_the_bottom's_eV": {"r²SCAN+rVV10": -0.35, "r²SCAN": -0.35, "PBEsol": -0.32, "LDA": -0.32}, "the_film's_own_edges_eV": {"r²SCAN+rVV10": {"top": {"ionisation_energy": 6.75, "electron_affinity": 2.87}, "bottom": {"ionisation_energy": 7.11, "electron_affinity": 3.23}, "gap": 3.88}, "one-shot HSE06": {"top": {"ionisation_energy": 7.5, "electron_affinity": 2.43}, "bottom": {"ionisation_energy": 7.86, "electron_affinity": 2.79}, "gap": 5.07}}, "r²SCAN+rVV10_sites": [{"what": "Ge", "depth_under_the_top_layer_A": 1.48, "coordination": 5.8, "bond_A": 1.887, "bader_charge_e": 2.52}]}, "in the middle": {"search": "PET-MAD relaxed 179 starts, of which 0 left the phase, and r²SCAN+rVV10 relaxed 3. Of PET-MAD's starts, 5 came from the forms that like dopants or hosts take. The others ended +0.01 and +0.05 eV from this one.", "r²SCAN+rVV10_change_in_the_bonds_far_from_them_A": 0.02, "that_change_in_each_layer_from_the_top_A": [0.0, 0.01, 0.04, 0.14, 0.15, 0.09], "solution_energy_eV_per_Ge": {"r²SCAN+rVV10": 1.43, "r²SCAN": 1.387, "PBEsol": 1.242, "LDA": 1.379, "one-shot HSE06": 1.433, "methods_agree_on_the_sign": "yes"}, "change_from_the_undoped_film_in_the_top's_vacuum_over_the_bottom's_eV": {"r²SCAN+rVV10": -0.01, "r²SCAN": -0.01, "PBEsol": -0.01, "LDA": -0.02}, "the_film's_own_edges_eV": {"r²SCAN+rVV10": {"top": {"ionisation_energy": 7.09, "electron_affinity": 3.6}, "bottom": {"ionisation_energy": 7.11, "electron_affinity": 3.61}, "gap": 3.5}, "one-shot HSE06": {"top": {"ionisation_energy": 7.84, "electron_affinity": 3.2}, "bottom": {"ionisation_energy": 7.86, "electron_affinity": 3.22}, "gap": 4.64}}, "r²SCAN+rVV10_sites": [{"what": "Ge", "depth_under_the_top_layer_A": 8.41, "coordination": 5.6, "bond_A": 1.94, "bader_charge_e": 2.47}]}}, "r²SCAN+rVV10_structure_with_the_dopants_in_the_top_layer": {"cell_A": [[5.238, 0.0, 0.0], [0.0, 10.024, 0.0], [0.0, 0.0, 29.9]], "fractional_positions": {"O": "0.3621 0.7377 0.7661; 0.8402 0.8091 0.7579; 0.2624 0.9755 0.7205; 0.2393 0.4797 0.7198; 0.7203 0.0227 0.7194; 0.7503 0.5253 0.7193; 0.1247 0.7100 0.6861; 0.6084 0.7925 0.6824; 0.1262 0.2074 0.6608; 0.6269 0.2912 0.6603; 0.2651 0.9773 0.6342; 0.7688 0.5229 0.6338; 0.7487 0.0263 0.6337; 0.2451 0.4738 0.6336; 0.3935 0.6962 0.6072; 0.8973 0.7964 0.6072; 0.8867 0.2888 0.5736; 0.3839 0.2049 0.5733; 0.2471 0.9757 0.5500; 0.7478 0.5211 0.5498; 0.7692 0.0229 0.5493; 0.2701 0.4739 0.5492; 0.1286 0.7037 0.5258; 0.6264 0.7897 0.5256; 0.6295 0.2875 0.4891; 0.1343 0.2059 0.4876; 0.7694 0.5220 0.4657; 0.2696 0.9749 0.4654; 0.2469 0.4756 0.4648; 0.7467 0.0217 0.4646; 0.3823 0.7053 0.4424; 0.8844 0.7887 0.4416; 0.8870 0.2908 0.4043; 0.3856 0.2020 0.4022; 0.7422 0.5234 0.3819; 0.2424 0.9729 0.3813; 0.2683 0.4752 0.3806; 0.7693 0.0212 0.3800; 0.1180 0.7047 0.3565; 0.6155 0.7887 0.3552; 0.1993 0.2424 0.3167; 0.6994 0.2517 0.3166; 0.7133 0.5128 0.2967; 0.2119 0.9867 0.2964; 0.2349 0.4970 0.2936; 0.7310 0.0008 0.2932; 0.7952 0.2902 0.2343; 0.2905 0.2033 0.2339", "Zr": "0.0384 0.6440 0.7480; 0.9735 0.8997 0.6789; 0.9750 0.3921 0.6766; 0.5434 0.3811 0.5920; 0.5446 0.8742 0.5918; 0.9753 0.3829 0.5078; 0.9734 0.8821 0.5068; 0.5424 0.3737 0.4240; 0.5406 0.8801 0.4223; 0.9671 0.8867 0.3381; 0.9693 0.4100 0.3351; 0.4787 0.3436 0.2651", "Ge": "0.5316 0.8672 0.7376", "Hf": "0.4742 0.5980 0.6758; 0.4734 0.1101 0.6743; 0.0412 0.1119 0.5924; 0.0431 0.6178 0.5900; 0.4742 0.1091 0.5085; 0.4738 0.6110 0.5063; 0.0436 0.1169 0.4239; 0.0411 0.6129 0.4223; 0.4672 0.6064 0.3390; 0.4695 0.0882 0.3359; 0.9792 0.1500 0.2680"}}, "notes_on_the_results": {"doubts": ["With the host's own atoms put back, the film with the dopants in the second layer relaxes in PET-MAD to 1.32 eV over the undoped film, so its values probably include a lasting rearrangement of the host."]}, "run_times": ["a crystal's r²SCAN+rVV10 relaxation in VASP, with steps from PET-MAD, 2 runs (12 to 24 atoms): 473 to 538 s each on 16 vCPUs (AMD EPYC).", "a search of the faces with the learned potential PET-MAD, 6 runs (72 atoms): 213 to 472 s each on 16 vCPUs (AMD EPYC, Intel Xeon).", "a film's r²SCAN+rVV10 relaxation in VASP, with steps from PET-MAD, 15 runs (72 atoms): 538 to 4,328 s each on 16 vCPUs (AMD EPYC, Intel Xeon).", "relaxations with the learned potential PET-MAD, 4 runs (72 atoms): 51 to 101 s each on 8 vCPUs (AMD EPYC, Intel Xeon).", "a search of the dopants' sites with the learned potential PET-MAD, 6 runs (72 atoms): 112 to 608 s each on 32 vCPUs (AMD EPYC, Intel Xeon).", "a search of the dopants' sites with the learned potential PET-MAD, 3 runs (72 atoms): 75 to 110 s each on 8 vCPUs (Intel Xeon).", "a film's single points in VASP, in r²SCAN+rVV10, r²SCAN, PBEsol and the LDA, with Bader's charges by critic2, 4 runs (72 atoms): 1,462 to 2,010 s each on 16 vCPUs (AMD EPYC, Intel Xeon).", "a film's one-shot HSE06 single point in VASP, after one in r²SCAN+rVV10, 4 runs (72 atoms): 1,191 to 1,659 s each on 32 vCPUs (AMD EPYC, Intel Xeon).", "a crystal's single points in VASP, in r²SCAN+rVV10, r²SCAN, PBEsol and the LDA, with Bader's charges by critic2, 2 runs (6 to 24 atoms): 253 to 455 s each on 8 vCPUs (AMD EPYC).", "a crystal's one-shot HSE06 single point in VASP, after one in r²SCAN+rVV10 (24 atoms): 337 s on 16 vCPUs (AMD EPYC).", "a crystal's r²SCAN+rVV10 relaxation in VASP, with steps from PET-MAD (6 atoms): 334 s on 8 vCPUs (AMD EPYC).", "a crystal's one-shot HSE06 single point in VASP, after one in r²SCAN+rVV10, 2 runs (6 to 12 atoms): 135 to 269 s each on 8 vCPUs (AMD EPYC).", "a crystal's single points in VASP, in r²SCAN+rVV10, r²SCAN, PBEsol and the LDA, with Bader's charges by critic2 (12 atoms): 176 s on 16 vCPUs (AMD EPYC)."]}